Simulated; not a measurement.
{"formula": "MgFe4Al8", "space_group": "I4/mmm", "property": "magnetic moments under pressure", "method": {"name": "r²SCAN, from cells of slightly less and more volume with the shape and atoms relaxed, at 0 K", "program": "dft", "known_error": "In our tests of r²SCAN on three strongly magnetic metals, the net moment's fall with pressure was within 12% of the measured one in two of them, but three times too small in YFe₂, and in 29 crystals whose d ln m/d ln V was 1 or more, another meta-GGA found no magnetic order in half, and typically differed by a factor of two in the rest."}, "notes": ["The remaining notes are on the crystal's structure and ground state.", "r²SCAN puts the magnetic metals Cr, Fe and Co too low in energy beside many of their compounds, so one that has been made can seem unstable, most of all where that element is among its competing phases.", "r²SCAN can give a metal moments that are too large, or that the real one lacks, and can choose the wrong order."], "structure": {"cell": {"a": 8.606, "c": 5.028}, "sites": [["Mg", "2a", 0, 0, 0], ["Fe", "8f", 0.25, 0.25, 0.25], ["Al", "8i", 0.3333, 0, 0], ["Al", "8j", 0.2766, 0.5, 0]], "relaxed_in": "r²SCAN", "starting_structure": "a calculated one from the Alexandria database"}, "values": {"log_moment_slope_with_log_volume": 1.82, "hydrostatic_bulk_modulus_GPa": 104}, "ground_state": {"method": "r²SCAN", "program": "dft", "energy_above_hull_meV_per_atom": 15, "magnetic_order": "ferromagnetic"}, "notes_on_the_results": {"notes": ["With 2% less and more volume (steps of 0.02 in ln V), and the shape and atoms relaxed, in the same magnetic order, the pressure changes by +2.20 and −1.97 GPa, which is a bulk modulus of 104 GPa. Each 1% of volume changes a by 0.34% and c by 0.31%.", "The integral of the spin density's size, which is 0.75 μB per atom, changes by −3.62% when squeezed and by +3.67% when stretched, so d ln m/d ln V is 1.82. The net moment changes by −0.293 and +0.303 μB per formula unit."]}, "run_times": {"this_property": ["r²SCAN relaxation in a fixed cell, 5 runs (13 atoms, 500 k-points, spin-polarised): from 9 s (1 step) to 35 s (3 steps) on 16 vCPUs, summing to 1.9 min."]}}